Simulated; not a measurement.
{"formula": "SrNiZn2", "space_group": "Cmcm", "property": "relaxed structure and formation energy", "method": {"name": "r²SCAN", "program": "dft", "known_error": "On alloys and other crystals with few anions or none in our tests, it missed measured formation enthalpies by 0.05 eV per atom and volumes by 1.5% on average. Its competing phases and elements may have used any of our builds. Put on one zero, their energies agreed within 0.13 meV per atom in nine of ten, but about one magnetic run in fifty ended in another state."}, "notes": ["A learned potential took the relaxation's first steps, and DFT finished it. No distortion of lower symmetry was looked for, except any that an order of spins or orbitals brings, so the crystal may be unstable against one.", "The hull is built from a list of measured and predicted phases of these elements, in the same method. Most of those were relaxed by a learned potential and then loosely by DFT, which in a few left the potential's cell as it was.", "In our tests the cohesive energies of 22 transition metals missed by 0.4 eV per atom on average, and a compound carries its elements' errors in proportion.", "The states at the Fermi level are averaged over about 0.1 eV.", "The formation energy is relative to fcc Sr (ferromagnetic in r²SCAN, unlike the real metal; the moments lower that metal by about 8 meV per Sr atom), ferromagnetic fcc Ni and hcp Zn.", "Our list of phases has no other structure of this formula, so none was compared."], "values": {"formation_energy_eV_per_atom": -0.233, "energy_above_hull_meV_per_atom": 18, "cohesive_energy_eV_per_atom": 2.58, "band_gap_eV": 0.0, "states_at_fermi_level_per_eV_per_atom": 0.57, "unenhanced_sommerfeld_coefficient_mJ_per_K2_per_mol_of_atoms": 1.34, "density_g_per_cm3": 5.75, "volume_Å3_per_atom": 20.01, "magnetic_order": "none", "dimensions_of_bonding": 3, "is_polar": false, "nearest_neighbours_Å": {"Ni–Zn": 2.46, "Sr–Ni": 3.0}, "neighbours": {"Sr": "3 Ni (1 at 3.00 and 2 at 3.17 Å), 10 Zn (2 at 3.23, 4 at 3.42 and 4 at 3.49 Å) and 2 Sr at 3.78 Å", "Ni": "6 Zn (4 at 2.46 and 2 at 2.48 Å) and 3 Sr (1 at 3.00 and 2 at 3.17 Å)", "Zn": "3 Ni (2 at 2.46 and 1 at 2.48 Å), 3 Zn (2 at 2.63 and 1 at 2.69 Å) and 5 Sr (1 at 3.23, 2 at 3.42 and 2 at 3.49 Å)"}, "lowest_mixture_of_other_formulas": [{"formula": "SrNi2Zn3", "space_group": "Cmcm", "share_of_atoms": 0.75, "formation_energy_eV_per_atom": -0.267, "structure_is_from": "OQMD"}, {"formula": "SrZn", "space_group": "Pnma", "share_of_atoms": 0.25, "formation_energy_eV_per_atom": -0.201, "structure_is_from": "the Materials Project"}], "energy_above_that_mixture_meV_per_atom": 18}, "structure": {"cell": {"a": 4.02, "b": 10.918, "c": 7.295}, "sites": [["Sr", "4c", 0, 0.0451, 0.25], ["Ni", "4c", 0, 0.7702, 0.25], ["Zn", "8f", 0, 0.314, 0.0659]], "relaxed_in": "r²SCAN", "before_relaxation": {"source": "a calculated one from the Open Quantum Materials Database", "space_group": "Cmcm", "cell": {"a": 4.029, "b": 10.888, "c": 7.437}, "sites": [["Sr", "4c", 0, 0.046, 0.25], ["Ni", "4c", 0, 0.768, 0.25], ["Zn", "8f", 0, 0.3187, 0.064]]}}, "notes_on_the_results": {"notes": ["The relaxed crystal is itself among the listed phases, one from OQMD.", "No lower state came from starting with parallel or opposed spins."]}, "run_times": {"relaxation_and_ground_state": ["The learned potential PET-OMat, first guess at the structure, which DFT may not use (8 atoms): 8 s on 4 vCPUs (Intel Xeon).", "r²SCAN single point, 8 runs (8 atoms): from 11 s (240 k-points, light settings) to 34 s (240 k-points, spin-polarised, light settings) on 4 vCPUs (AMD EPYC), summing to 2.5 min.", "r²SCAN single point, 4 runs (16 atoms, spin-polarised, light settings): from 8 s (120 k-points) to 19 s (150 k-points) on 16 vCPUs (AMD EPYC), summing to 53 s.", "r²SCAN relaxation, 2 runs (8 atoms): 10 s (240 k-points, 6 steps) and 13 s (540 k-points, 5 steps) on 16 vCPUs (AMD EPYC).", "r²SCAN single point with band energies (8 atoms, 300 k-points, bands at 244 k-points): 11 s on 16 vCPUs (AMD EPYC).", "Together these used 34 vCPU-minutes."]}}